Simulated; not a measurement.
{"formula": "LiAgPuBr6", "space_group": "P-31c", "property": "band gap", "method": {"name": "HSE06, without phonons or spin–orbit coupling", "program": "dft", "known_error": "We have no test on such magnets, and in our tests on four magnetic dioxides of actinides HSE06 missed the measured gap by 0.3 eV on average."}, "notes": ["The least direct gap is taken within one spin.", "Spin–orbit coupling, which is left out, splits a partly filled f shell, and may change this gap markedly.", "The remaining notes are on the crystal's structure and ground state.", "A partly filled 5f shell has several states in r²SCAN, and a calculation can end in one that is up to 0.1 eV per atom above the lowest, with another gap and another ranking of the magnetic orders.", "r²SCAN puts the filled 5f levels of plutonium too high and the empty ones too low, so the real gap may be much wider than r²SCAN's, as it was by 1.5 to 2 eV in our tests of three dioxides.", "r²SCAN+rVV10 can choose the wrong magnetic order, or give one to a crystal that really has none."], "caution": "The crystal's structure or ground state is in some doubt; see the notes after the results.", "values": {"band_gap_eV": 1.5, "gap_type": "indirect", "valence_top_at": "M", "conduction_bottom_at": "Γ", "least_direct_gap_eV": 1.58, "least_direct_gap_at": "Γ", "band_gap_with_spin_orbit_eV": null}, "structure": {"cell": {"a": 6.81, "c": 12.769}, "sites": [["Li", "2c", "1/3", "2/3", 0.25], ["Ag", "2b", 0, 0, 0], ["Pu", "2d", "2/3", "1/3", 0.25], ["Br", "12i", 0.0035, 0.3472, 0.1246]], "relaxed_in": "r²SCAN+rVV10", "starting_structure": "a calculated one from the Alexandria database"}, "ground_state": {"method": "r²SCAN+rVV10", "program": "dft", "energy_above_hull_meV_per_atom": 10, "band_gap_eV": 0.54, "band_gap_with_spin_orbit_eV": 0.68, "magnetic_order": "ferromagnetic"}, "notes_on_the_results": {"notes": ["Both edges belong to the majority spin.", "HSE06 with spin–orbit coupling isn't set up here for magnets. The change that the coupling makes in r²SCAN+rVV10 would leave a gap of 1.64 eV, but what it does to this partly filled shell there needn't hold in HSE06.", "The remaining notes are on the crystal's structure and ground state.", "The ground state's moments on plutonium are the spins alone, without the orbital moments that spin–orbit coupling brings. The real moments on plutonium, and their order, may be quite different, or they may vanish."]}, "run_times": {"this_property": ["HSE06 single point with band energies (18 atoms, 18 k-points, bands at 3 k-points, spin-polarised): 12 min on 16 vCPUs (Intel Xeon).", "HSE06 single point with band energies (18 atoms, 18 k-points, bands at 3 k-points, spin-polarised): 18 min on 32 vCPUs (Intel Xeon).", "PBEsol+U single point, 2 runs (18 atoms, 12 k-points, spin-polarised): 79 s to 2.9 min each on 4 vCPUs (Intel Xeon).", "PBEsol+U search for the lowest filling of the orbitals (18 atoms, 12 k-points, spin-polarised, light settings): 12 min on 4 vCPUs (Intel Xeon).", "Together these used 14 vCPU-hours."]}}